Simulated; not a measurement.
{"formula": "SrRhIrGa2", "space_group": "I-4m2", "property": "optical response and colour of a metal", "method": {"name": "r²SCAN", "program": "dft", "known_error": "In our tests on 21 metals, its reflectance near 633 nm missed the measured one by 4 percentage points in the median, but by 19 to 28 in copper, TiN and AuAl₂, and in an earlier test by 38 in VN."}, "notes": ["The spectrum is that of independent particles, without local fields or spin–orbit coupling. The free electrons' damping isn't calculated, but taken as 0.1 eV. The transitions between bands are smeared by 0.1 eV, and their lifetimes, which would smooth peaks and dips, are left out.", "A reflectance is a flat surface's at normal incidence, and the colour is that of its mirror reflection in daylight. They and ε are means over polarisations. The film is free-standing and has that mean ε, and the sunlight is AM1.5G. The sphere is far smaller than the wavelength, and a value for a range is a mean over photon energy.", "The lowest plasmon is taken as the first energy at which ε₁ rises through zero with an ε₂ under 2, or under 5 if that zero is sharp. The strongest peak of energy loss can lie far higher. Over 8 eV ε₁ often grazes zero, so the plasmon can be many eV wide, and another zero could have counted. Its energy hasn't been tested against measurement."], "values": {"unscreened_plasma_energy_of_free_electrons_eV": 2.38, "least_unscreened_plasma_energy_over_polarisations_eV": 2.17, "polarisation_of_plasmon_and_onset": "across c", "lowest_plasmon_eV": 13.04, "interband_onset_eV": null, "reflectance_percent": {"450 nm": 49, "550 nm": 49, "633 nm": 58, "650 nm": 59}, "permittivity_at_633_nm": {"ε1": -4.7, "ε2": 19}, "interband_ε2": {"0.5 eV": 17, "0.75 eV": 23, "1 eV": 48, "1.25 eV": 44, "1.5 eV": 31, "2 eV": 18, "3 eV": 10, "5 eV": 5.6}, "plasmonic_quality_−ε1/ε2_at_633_nm": 0.25, "colour_CIELAB": {"L*": 76, "a*": 6, "b*": 1, "C*": 6}, "sunlight_absorbed_by_an_opaque_piece_percent": 42, "daylight_through_a_10_nm_film_percent": 29, "width_of_hyperbolic_range_eV": 0.0, "absorption_of_a_small_sphere_in_water_um2_per_um3": {"400 to 700 nm": 19, "700 to 1350 nm": 3.9}, "mean_interband_ε2_from_800_to_2500_nm": 34}, "structure": {"cell": {"a": 4.354, "c": 10.125}, "sites": [["Sr", "2a", 0, 0, 0], ["Rh", "2c", 0, 0.5, 0.25], ["Ir", "2d", 0, 0.5, 0.75], ["Ga", "4e", 0, 0, 0.3636]], "relaxed_in": "r²SCAN", "starting_structure": "a calculated one from the Alexandria database"}, "ground_state": {"method": "r²SCAN", "program": "dft", "energy_above_hull_meV_per_atom": 13, "magnetic_order": "none"}, "notes_on_the_results": {"notes": ["The free electrons' plasma energy is 2.38 eV (2.5 across c and 2.2 along c). The plasmon is given for light polarised across c, where the crystal conducts best. That polarisation's ε₁ first rises through zero at 0.47 eV, but with an ε₂ of 16 that is too damped to count as a plasmon. The lowest zero that is sharp, or has little loss, is the plasmon at 13.04 eV.", "Up to 8 eV, the mean ε₂ of the transitions between bands has a local peak of 55 at 1.1 eV. For light polarised across c, the ε₂ of the transitions between bands is already over 1 at 0.3 eV, the lowest energy that is looked at, so no onset is given. A clear window, in which it stays under 1 just above the plasmon, is looked for only where the plasmon lies under 5 eV.", "At 633 nm, by axis, ε is −5.4 + 26i across c and −3.4 + 6.0i along c. Depending on the polarisation, it reflects 62% across c and 50% along c, a contrast of 12 points.", "The absorption of a small sphere of it in water has no strong, clear peak between 0.5 and 5 eV, but rises to 76 μm² per μm³ by 5 eV. The sphere's plasmon needs ε₁ near −3.5 and a small ε₂.", "From 2.16 eV to 5.20 eV, ε₁ is negative for one polarisation and positive for another, and that is the widest of several such stretches. But to count as hyperbolic it has to be larger in size than ε₂ in both, and no such range is 0.05 eV wide. Within that stretch it comes nearest at 2.81 eV, where ε is −5.3 + 13i across c and 4.2 + 10i along c."]}, "run_times": {"this_property": ["r²SCAN single point with independent-particle optics (5 atoms, 600 k-points, 44 empty bands, k·p interpolation between the k-points): 8.2 min on 4 vCPUs (AMD EPYC)."]}}